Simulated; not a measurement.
{"formula": "BiHgI", "space_group": "C2/m", "property": "orbital make-up of the electronic states", "method": {"name": "r²SCAN+rVV10, with Löwdin's projections of the states", "program": "our DFT code", "known_error": "In our tests on 61 crystals, our DFT code and VASP agreed within 0.05 eV on a centre and 1 point on a share nine times in ten, but another choice of orbitals often changes a share by 10 to 60% of itself, and typically moves a centre by 0.1 eV, or by 0.3 for an early metal's d and 0.7 for a metal's p."}, "notes": ["Our DFT code projects the states on free atoms' orbitals, made orthogonal by Löwdin's method, and our own script averages over energy, so counts and shares are approximate.", "A shell's centre is the mean energy of the middle 80% of its filled states, over all its element's atoms, and its marks are the means around their 10% and 90% points. Its count includes its share of the bonds, so a formally empty shell has one too.", "Energies are from the valence-band top, and states are counted down to −17 eV. A shell may have gaps between its marks, so its centre is a mean and needn't be a level. Weight in a distant band can pull a mark far out, and the centre too.", "The shares of the highest filled and the lowest empty state are means over any states that are degenerate with them. Those within 0.3 eV can differ, since a flatter band nearby can outweigh that state.", "These states are calculated without spin–orbit coupling, which would split Bi 6p, Hg 5d and I 5p, and could mix or swap the make-up of the band edges.", "The remaining notes are on the crystal's structure and ground state.", "Without spin–orbit coupling, the gap in r²SCAN+rVV10 of a compound of Pb, Bi or Po can be far wider than the real one, as it is in PbTe and Bi₂Te₃.", "With spin–orbit coupling a gap in r²SCAN+rVV10 is usually too narrow, so it needn't be nearer the real one than the gap without."], "caution": "Some of these results are doubtful; see the notes after them.", "values": {"filled_shells": {"Bi 6s": {"electrons_per_atom": 1.9, "centre_eV": -10.25, "lower_mark_eV": -11.9, "upper_mark_eV": -5.9}, "Bi 6p": {"electrons_per_atom": 3.1, "centre_eV": -1.9, "lower_mark_eV": -6.0, "upper_mark_eV": -0.5}, "Hg 5d": {"electrons_per_atom": 10.0, "centre_eV": -6.71, "lower_mark_eV": -7.0, "upper_mark_eV": -6.4}, "I 5p": {"electrons_per_atom": 5.5, "centre_eV": -2.46, "lower_mark_eV": -4.9, "upper_mark_eV": -1.1}}, "shares_within_0.3_eV_of_the_valence_band_top_percent": {"Bi 6p": 67, "I 5p": 23, "Bi 6s": 5, "Hg 5d": 1, "the rest": 4}, "shares_within_0.3_eV_of_the_conduction_band_bottom_percent": {"Bi 6p": 33, "I 5p": 13, "Bi 6s": 4, "Hg 5d": 2, "the rest": 49}, "shares_of_the_highest_filled_state_percent": {"Bi 6p": 63, "I 5p": 27, "Bi 6s": 4, "Hg 5d": 1, "the rest": 5}, "shares_of_the_lowest_empty_state_percent": {"Bi 6p": 31, "I 5p": 11, "Bi 6s": 4, "Hg 5d": 1, "the rest": 51}}, "structure": {"cell": {"a": 14.064, "b": 4.317, "c": 8.028, "beta": 118.18}, "sites": [["Bi", "4i", 0.1659, 0, 0.46], ["Hg", "4i", 0.133, 0, 0.0895], ["I", "4i", 0.4001, 0, 0.1897]], "relaxed_in": "r²SCAN+rVV10", "starting_structure": "a calculated one from the Alexandria database"}, "ground_state": {"method": "r²SCAN+rVV10", "program": "our DFT code", "energy_above_hull_meV_per_atom": 22, "magnetic_order": "none"}, "notes_on_the_results": {"notes": ["The rest of the states lies in shells that aren't named, such as most elements' outer s, or in no orbital, as between the atoms. At the conduction-band bottom it is so large that the named shells are a poor description. Most metals' empty p shells aren't projected on, so their neighbours' counts and shares take in part of that weight.", "The remaining notes are on the crystal's structure and ground state.", "Spin–orbit coupling takes the ground state's density of states at the Fermi level from 0.00 to 0.02 per eV per atom."]}, "run_times": {"this_property": ["Our DFT code, r²SCAN+rVV10 single point with density of states (6 atoms, 196 k-points, 1,568-point k-mesh for the density of states): 41 s on 16 vCPUs (Intel Xeon)."]}}